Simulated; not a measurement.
{"formula": "Cs4MnF6", "space_group": "R-3c", "property": "effective masses", "method": {"name": "r²SCAN+U without spin–orbit coupling or phonons, as the bare bands' conductivity masses, averaged over each edge's carriers at 300 K", "program": "The DFT code and BoltzTraP2 26.3.1"}, "notes": ["A carrier's mass is the harmonic mean over directions.", "The distance to the next band is the least at one k-point, among the states within 0.1 eV of the edge.", "A density-of-states mass is that of one band with both spins which would hold as many carriers.", "The moments are held in their order, which a real crystal may have lost at 300 K. Another order, even of nearly the same energy, can halve or double a heavy mass.", "Values are capped at 50 mₑ. A heavier mass is only rough, and the interpolation's noise can make it far too light.", "These masses can depend strongly on the U, and with the same U two codes differed by a quarter in one of our tests. Real carriers in such a crystal may hop as small polarons, which are left out.", "The remaining notes are on the crystal's structure and ground state.", "In our tests on five chlorides and bromides, the gap in r²SCAN with a U was up to 1.5 eV too narrow. We have tested no fluoride, whose gap may be several eV too narrow.", "r²SCAN+U can choose the wrong magnetic order, or give one to a crystal that really has none."], "caution": "Some of these results are doubtful; see the notes after them.", "values": {"electron_mass_mₑ": 0.51, "electron_masses_by_direction_mₑ": {"in the ab plane": 0.52, "along c": 0.5}, "electron_density_of_states_mass_mₑ": 0.32, "effective_density_of_conduction_states_at_300_K_per_cm3": 4.6e+18, "conduction_bottom_at": "Γ", "distance_to_the_next_conduction_band_of_its_spin_eV": 0.62, "distance_to_the_conduction_bottom_of_the_other_spin_eV": 0.11, "hole_mass_mₑ": "over 50", "hole_masses_by_direction_mₑ": {"in the ab plane": "over 50", "along c": "over 50"}, "hole_density_of_states_mass_mₑ": 29, "effective_density_of_valence_states_at_300_K_per_cm3": 4e+21, "valence_top_at": "Γ", "distance_to_the_next_valence_band_of_its_spin_eV": 0.0, "distance_to_the_valence_top_of_the_other_spin_eV": 2.45}, "structure": {"cell": {"a": 11.081, "c": 14.167}, "sites": [["Cs", "6a", 0, 0, 0.25], ["Cs", "18e", 0.3639, 0, 0.25], ["Mn", "6b", 0, 0, 0], ["F", "36f", 0.0171, 0.1665, 0.4121]], "relaxed_in": "r²SCAN+U (U = 1.7 eV on Mn)", "starting_structure": "a calculated one from the Alexandria database"}, "ground_state": {"method": "r²SCAN+U", "program": "dft", "energy_above_hull_meV_per_atom": 18, "magnetic_order": "ferromagnetic", "kind_of_order_is_decided_in_this_method": false}, "notes_on_the_results": {"notes": ["Holes, whose edge lies at Γ: 150 mₑ in the ab plane and 270 along c, with a harmonic mean of 180. Their density-of-states mass, that of one band with both spins which would hold as many carriers as all their valleys do, is 29.5 mₑ. Two bands of one spin meet at the edge, to within 5 meV. The other spin's edge lies about 2.45 eV lower.", "The interpolation failed our checks on a uniform k-mesh of 108 points, so these masses are from one of 324, with any finer points near the band edges.", "The remaining notes are on the crystal's structure and ground state.", "The magnetic order is undecided, since the lowest states are too close to rank with confidence.", "The gap depends on the order: in r²SCAN+U and on the same k-points, another state, with opposed spins and no net moment, has a gap that is 0.06 eV wider."], "on_the_method": {"known_error": "We have no test on magnets or on bands as narrow as its holes', whose masses depend strongly on the functional and the U, and whose real carriers often hop as small polarons."}}, "run_times": {"this_property": ["r²SCAN+U single point with band energies, 11 runs (22 atoms, 108 k-points, spin-polarised): from 19 s (bands at 58 k-points) to 2.9 min (bands at 320 k-points) on 16 vCPUs, summing to 10 min.", "BoltzTraP2, band interpolation and Boltzmann transport, 2 runs (22 atoms, 6 bands): 2 s (98 irreducible k-points) and 4 s (202 irreducible k-points) on 4 vCPUs (AMD EPYC).", "Together these used 2.7 vCPU-hours."]}}